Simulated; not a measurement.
{"formula": "Ba3TaAs3O", "space_group": "Pnma", "property": "phonon spectrum", "method": {"name": "harmonic phonons by finite displacements in r²SCAN+rVV10", "program": "The DFT code for the forces and phonopy 4.13 for the interpolation, with our own scripts for the force constants and sums", "known_error": "In our tests of r²SCAN on insulators without moments, the highest optical frequency at Γ, without any longitudinal shift, was typically 1.3% from the measured one (91 crystals) and the entropy at 298 K 1.2% (62), with nine in ten within about 6 and 4%, but one soft polar mode was 30% too low."}, "notes": ["The force constants are from frozen waves at 8 distinct wavevectors, on a superlattice that is at least 13 Å across.", "The LO–TO splitting is from Born charges and ε∞ found by perturbation theory with r²SCAN.", "The optical frequencies at Γ are without the shift of the longitudinal modes.", "The sums over the modes are given whether or not the crystal survives to each temperature, and leave out anharmonicity and thermal expansion.", "An instability between the calculated wavevectors could be missed, as could a weak one to a uniform strain.", "The Debye temperature is that of a Debye spectrum with the same mean frequency, and can lie far from the usual one, which rests on the sound waves.", "The dispersion's lines are in the reciprocal axes of the conventional cell, and run from Γ up to the wave that doubles the primitive cell. A point with * is interpolated, which is least sure for the lowest branches, and can make a real mode imaginary. At ζ = 0 the longitudinal modes have their shift for that direction. Only the lowest and the highest modes are listed, and … stands for the rest.", "Wavevectors q are in the reciprocal axes of the conventional cell.", "The values leave out spin–orbit coupling.", "The remaining notes are on the crystal's structure and ground state.", "The gap in r²SCAN+rVV10 is typically 20 to 30% too narrow, by our tests."], "structure": {"cell": {"a": 6.747, "b": 11.113, "c": 13.498}, "sites": [["Ba", "4c", 0.2228, 0.25, 0.1267], ["Ba", "8d", 0.2433, 0.546, 0.3681], ["Ta", "4c", 0.162, 0.25, 0.545], ["As", "4c", 0.2238, 0.25, 0.3656], ["As", "8d", 0.2355, 0.5558, 0.1169], ["O", "4c", 0.3864, 0.25, 0.9464]], "relaxed_in": "r²SCAN+rVV10", "starting_structure": "a measured one from the Crystallography Open Database"}, "values": {"has_imaginary_modes": false, "highest_frequency_cm-1": 696, "optical_frequencies_at_gamma_cm-1": [15, 23, 34, 44, 44, 45, 46, 48, 48, 50, 52, 56, 59, 61, 61, 65, 68, 69, 69, 75, 76, 77, 78, 81, 82, 84, 88, 91, 91, 93, 95, 97, 98, 100, 100, 101, 102, 102, 103, 104, 106, 109, 109, 111, 114, 114, 115, 116, 117, 117, 119, 119, 120, 120, 122, 122, 124, 128, 130, 132, 135, 136, 139, 140, 140, 141, 142, 142, 144, 250, 250, 251, 254, 255, 256, 257, 258, 258, 258, 259, 261, 303, 305, 307, 317, 327, 330, 330, 337, 675, 677, 677, 682], "highest_longitudinal_frequency_at_gamma_cm-1": 696, "frequencies_at_zone_boundary_cm-1": {"q = (0, 0, 1/2)": [13, 13, 20, 20, 40, 40, 43, 43, 47, 47, 48, 48, 51, 51, 56, 56, 58, 58, 61, 61, 67, 67, 67, 67, 81, 81, 84, 84, 86, 86, 90, 90, 94, 94, 98, 98, 103, 103, 103, 103, 106, 106, 106, 106, 107, 107, 114, 114, 116, 116, 118, 118, 118, 118, 120, 120, 122, 122, 126, 126, 129, 129, 134, 134, 137, 137, 140, 140, 141, 141, 142, 142, 250, 250, 254, 254, 255, 255, 258, 258, 258, 258, 262, 262, 305, 305, 317, 317, 328, 328, 334, 334, 676, 676, 680, 680], "q = (0, 1/2, 0)": [24, 24, 24, 24, 38, 38, 41, 41, 52, 52, 52, 52, 57, 57, 59, 59, 66, 66, 67, 67, 69, 69, 74, 74, 76, 76, 78, 78, 80, 80, 89, 89, 92, 92, 96, 96, 98, 98, 100, 100, 102, 102, 105, 105, 111, 111, 116, 116, 116, 116, 117, 117, 119, 119, 120, 120, 122, 122, 124, 124, 127, 127, 129, 129, 137, 137, 139, 139, 146, 146, 150, 150, 250, 250, 251, 251, 255, 255, 258, 258, 262, 262, 265, 265, 304, 304, 311, 311, 331, 331, 342, 342, 676, 676, 679, 679], "q = (0, 1/2, 1/2)": [26, 26, 32, 32, 36, 36, 46, 46, 52, 52, 53, 53, 56, 56, 59, 59, 63, 63, 64, 64, 67, 67, 72, 72, 76, 76, 77, 77, 84, 84, 84, 84, 92, 92, 98, 98, 100, 100, 100, 100, 105, 105, 109, 109, 111, 111, 116, 116, 116, 116, 117, 117, 119, 119, 120, 120, 122, 122, 122, 122, 127, 127, 129, 129, 137, 137, 138, 138, 146, 146, 149, 149, 250, 250, 251, 251, 255, 255, 257, 257, 263, 263, 264, 264, 306, 306, 309, 309, 332, 332, 340, 340, 677, 677, 678, 678], "q = (1/2, 0, 0)": [26, 26, 39, 39, 52, 52, 58, 58, 62, 62, 63, 63, 68, 68, 69, 69, 74, 74, 76, 76, 79, 79, 80, 80, 80, 80, 83, 83, 84, 84, 88, 88, 92, 92, 93, 93, 99, 99, 99, 99, 100, 100, 104, 104, 105, 105, 109, 109, 114, 114, 116, 116, 119, 119, 120, 120, 122, 122, 123, 123, 124, 124, 133, 133, 140, 140, 143, 143, 146, 146, 149, 149, 251, 251, 254, 254, 256, 256, 258, 258, 260, 260, 261, 261, 302, 302, 306, 306, 326, 326, 328, 328, 679, 679, 690, 690], "q = (1/2, 0, 1/2)": [27, 27, 48, 48, 53, 53, 57, 57, 59, 59, 61, 61, 64, 64, 71, 71, 74, 74, 76, 76, 77, 77, 77, 77, 80, 80, 84, 84, 86, 86, 86, 86, 92, 92, 94, 94, 97, 97, 98, 98, 102, 102, 104, 104, 108, 108, 111, 111, 115, 115, 116, 116, 118, 118, 121, 121, 123, 123, 124, 124, 125, 125, 130, 130, 141, 141, 142, 142, 146, 146, 148, 148, 252, 252, 254, 254, 256, 256, 258, 258, 260, 260, 262, 262, 303, 303, 306, 306, 326, 326, 328, 328, 679, 679, 689, 689], "q = (1/2, 1/2, 0)": [46, 46, 46, 46, 57, 57, 57, 57, 63, 63, 63, 63, 67, 67, 67, 67, 74, 74, 74, 74, 77, 77, 77, 77, 82, 82, 82, 82, 85, 85, 85, 85, 92, 92, 92, 92, 99, 99, 99, 99, 101, 101, 101, 101, 109, 109, 109, 109, 116, 116, 116, 116, 119, 119, 119, 119, 125, 125, 125, 125, 127, 127, 127, 127, 138, 138, 138, 138, 150, 150, 150, 150, 252, 252, 252, 252, 257, 257, 257, 257, 263, 263, 263, 263, 304, 304, 304, 304, 329, 329, 329, 329, 683, 683, 683, 683], "q = (1/2, 1/2, 1/2)": [49, 49, 49, 49, 56, 56, 56, 56, 61, 61, 61, 61, 67, 67, 67, 67, 71, 71, 71, 71, 78, 78, 78, 78, 82, 82, 82, 82, 86, 86, 86, 86, 92, 92, 92, 92, 98, 98, 98, 98, 104, 104, 104, 104, 108, 108, 108, 108, 116, 116, 116, 116, 120, 120, 120, 120, 123, 123, 123, 123, 126, 126, 126, 126, 138, 138, 138, 138, 150, 150, 150, 150, 252, 252, 252, 252, 257, 257, 257, 257, 264, 264, 264, 264, 304, 304, 304, 304, 329, 329, 329, 329, 683, 683, 683, 683]}, "dispersion_cm-1": {"(ζ, 0, 0)": {"ζ = 0": [0, 0, 0, 15, 23, 34, 44, 45, 45, 46, 48, 48, 50, 52, 55, 59, 61, "…", 337, 675, 677, 682, 696], "ζ = 1/4*": [17, 21, 23, 40, 46, 48, 51, 52, 53, 54, 56, 59, 59, 60, 61, "…", 333, 677, 678, 686, 694], "ζ = 1/2": [26, 26, 39, 39, 52, 52, 58, 58, 62, 62, 63, 63, 68, 68, 69, 69, 74, 74, 76, 76, 79, 79, 80, 80, 80, 80, 83, 83, 84, 84, "…", 306, 306, 326, 326, 328, 328, 679, 679, 690, 690]}, "(0, ζ, 0)": {"ζ = 0": [0, 0, 0, 15, 23, 34, 44, 45, 46, 47, 48, 48, 50, 52, 55, 59, 61, "…", 345, 675, 677, 677, 682], "ζ = 1/4*": [11, 12, 26, 30, 30, 35, 38, 39, 44, 50, 51, 52, 53, 54, 57, "…", 344, 675, 677, 677, 681], "ζ = 1/2": [24, 24, 24, 24, 38, 38, 41, 41, 52, 52, 53, 53, 57, 57, 59, 59, 66, 66, 67, 67, 69, 69, 74, 74, 76, 76, 78, 78, 80, 80, "…", 311, 311, 331, 331, 342, 342, 676, 676, 679, 679]}, "(0, 0, ζ)": {"ζ = 0": [0, 0, 0, 15, 23, 34, 44, 45, 45, 46, 48, 48, 50, 52, 55, 59, 61, "…", 337, 675, 677, 677, 682], "ζ = 1/4*": [7, 10, 15, 20, 27, 35, 43, 44, 47, 47, 48, 48, 50, 52, 57, "…", 336, 675, 676, 678, 682], "ζ = 1/2": [13, 13, 20, 20, 40, 40, 43, 43, 47, 47, 48, 48, 51, 51, 56, 56, 58, 58, 61, 61, 67, 67, 67, 67, 81, 81, 84, 84, 86, 86, "…", 317, 317, 328, 328, 334, 334, 676, 676, 680, 680]}}, "density_of_states": {"bin_width_cm-1": 40, "percent_of_modes": [4, 23, 30, 18, 0, 0, 12, 4, 4, 0, 0, 0, 0, 0, 0, 0, 2, 2]}, "mean_frequency_cm-1": 157, "mean_frequency_by_element_cm-1": {"Ba": 88, "Ta": 156, "As": 141, "O": 414}, "debye_temperature_of_the_mean_frequency_K": 302, "widest_gap_cm-1": 330, "branch_groups": [{"branches": 72, "range_cm-1": [0, 161], "kinetic_energy_percent": {"Ba": 50, "As": 38, "Ta": 11}}, {"branches": 12, "range_cm-1": [250, 268], "kinetic_energy_percent": {"As": 69, "Ta": 24}}, {"branches": 4, "range_cm-1": [302, 317], "kinetic_energy_percent": {"O": 86}}, {"branches": 4, "range_cm-1": [326, 345], "kinetic_energy_percent": {"O": 89}}, {"branches": 4, "range_cm-1": [675, 696], "kinetic_energy_percent": {"O": 92}}], "zero_point_energy_meV_per_atom": 29.3, "vibrational_free_energy_meV_per_atom": {"50 K": 28, "100 K": 22, "200 K": -3, "298 K": -38, "600 K": -190, "1000 K": -451}, "vibrational_entropy_J_per_K_mol_atoms": {"50 K": 6.6, "100 K": 16.5, "200 K": 30.3, "298 K": 39.3, "600 K": 56.1, "1000 K": 68.6}, "isochoric_heat_capacity_J_per_K_mol_atoms": {"50 K": 10.8, "100 K": 17.5, "200 K": 21.9, "298 K": 23.3, "600 K": 24.5, "1000 K": 24.8}, "isochoric_specific_heat_at_298_K_J_per_g_K": 0.223, "mean_on_site_force_constant_N_per_m": {"Ba": 72, "Ta": 414, "As": 111, "O": 194}, "rms_displacement_along_one_axis_at_298_K_Å": {"Ba": 0.111, "Ta": 0.09, "As": 0.114, "O": 0.105}, "rms_displacement_along_one_axis_at_0_K_Å": {"Ba": 0.041, "Ta": 0.032, "As": 0.046, "O": 0.059}, "rms_displacement_by_axis_at_298_K_Å": {"Ba": {"a": 0.107, "b": 0.113, "c": 0.112}, "Ta": {"a": 0.084, "b": 0.095, "c": 0.09}, "As": {"a": 0.114, "b": 0.115, "c": 0.113}, "O": {"a": 0.092, "b": 0.11, "c": 0.112}}}, "ground_state": {"method": "r²SCAN+rVV10", "program": "dft", "energy_above_hull_meV_per_atom": 0, "magnetic_order": "none"}, "notes_on_the_results": {"notes": ["The zone's boundary is listed only where a wave doubles the cell. The softest mode there has 47% of its kinetic energy on Ba, 29% on As and 22% on Ta, and moves the atoms mostly along b."]}, "run_times": {"this_property": ["r²SCAN+rVV10 single point, 121 runs: from 24 s (32 atoms, 32 k-points) to 93 s (64 atoms, 16 k-points) on 16 vCPUs (AMD EPYC), summing to 2.2 h.", "r²SCAN DFPT permittivity and Born charges with their ground state (32 atoms, 24 k-points, further k-points of its own for the field's response): 2.3 min on 16 vCPUs (AMD EPYC).", "phonopy, phonon spectrum and thermal properties from given force constants (32 atoms): 10 s on 4 vCPUs (Intel Xeon).", "phonopy, phonon density of states from given force constants (32 atoms): 2 s on 4 vCPUs (Intel Xeon).", "phonopy, phonon dispersion from given force constants (32 atoms): 2 s on 4 vCPUs (Intel Xeon).", "Together these used 35 vCPU-hours."]}}